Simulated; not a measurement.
{"material": "amorphous SiO₂/largely crystalline HfO₂ with an oxide layer of 50% Al and 50% Na", "family": "dipole layers between amorphous silica and largely crystalline hafnia", "design": {"dopant": "Na", "codopant": "Al", "share": 50}, "added_cations_1e14_per_cm2": {"Al": 3.63, "Na": 3.63}, "method": "Learned potentials made this structure. NEP89 quenched the two films, and PET-MAD relaxed them, and then, with every mass set to 25 u, melted the middle of the stack at 5000 K, held it at 3200 K for 4.5 ps, cooled it to 1400 K in 9 ps and then to 100 K, and relaxed it. r²SCAN at 500 eV (PAW, Γ point, dipole correction) then relaxed it for up to 12 steps, towards 0.12 eV/Å. Atoms tagged 0 stayed where the potentials put them, and those tagged 2 moved as one body. The undoped stacks' and crystalline oxides' values were calculated beforehand in the DFT code, with the same PAW files. A threshold shift is the vacuum step of a blank, which is the same stack with a layer of HfO₂, less this stack's.", "check_against_measurements": "This method missed its check: for six elements, differences between mean shifts were 0.32 V off, where 0.25 was allowed and predicting no change gives 0.44. That supports a large change's direction, and not its size. The other quantities are unchecked. Measured with Al alone, in other stacks: +40 mV for each 10¹⁴/cm² (Suarez-Segovia et al., IEEE Electron Device Letters), and +0.12 V for 0.56 nm of its oxide (Zheng et al., IEEE Transactions on Electron Devices, 2022). No measured shift was compared for Na.", "limits": "There is no silicon channel, gate metal or fixed charge, and the layer was put at the interface by hand. The potentials have no explicit long-range electrostatics. PET-MAD's energies favour large dipoles more than r²SCAN's do, so it probably exaggerates differences between layers. The slab's free faces can set its gap. The melt's height is fixed by an assumed volume for each oxide, which the added thickness mostly repeats.", "note": "This is one small glass. Its step scatters from glass to glass by 0.6 to 1.2 V, depending on the layer, so only the mean of many is a prediction. A state's shares are as the DFT code divides it among the atoms, and another division would give other shares.", "zero_of_the_shifts": "The blank only adds HfO₂ to HfO₂, which should shift nothing, yet its vacuum step lies 0.26 ± 0.05 V from that of the stack with no layer, for an unknown cause. So the zero of these shifts is unsure by about that much, and those from the blank were mostly more negative than the measured ones.", "threshold_shift_of_all_cells_V": {"mean": -0.811, "standard_error": 0.077, "cells": 125, "mean_from_the_stack_with_no_layer": -0.545}, "r2SCAN": {"vacuum_step_hafnia_less_silica_eV": -0.746, "slab_gap_eV": 3.876, "highest_filled_state_shares": {"O": 0.94, "Si": 0.05, "Hf": 0.0, "Al": 0.0, "Na": 0.01}, "lowest_empty_state_shares": {"O": 0.43, "Si": 0.02, "Hf": 0.53, "Al": 0.01, "Na": 0.01}, "threshold_shift_V": -0.23, "largest_force_left_eV_per_angstrom": 0.085, "dopants": {"Al": {"effective_coordination_number": 4.22, "oxygen_bond_angstrom": 1.786, "share_of_its_oxygens_on_Si": 0.31, "share_of_its_oxygens_on_Hf": 0.62}, "Na": {"effective_coordination_number": 4.33, "oxygen_bond_angstrom": 2.484, "share_of_its_oxygens_on_Si": 0.65, "share_of_its_oxygens_on_Hf": 0.4}}, "Si_O_Si_bridges": 43, "oxygens_on_one_Si": 10, "O_O_bonds": 0}, "structure_from_the_learned_potentials": {"cell_angstrom": [10.5, 10.5, 28.0], "elements": "O O O O O O Si O Si Si Si O O O O O Si Si Si O O O O O O Si Si Si O O O Si O O O O Si O O O O Si O O O O Si Si O O Si Si O O Si O O O O O Si Si Si Si O O O Si O O O Si O O Hf O O Hf O Hf O O O Hf O Hf O O O O Hf O Hf Hf Hf Hf O O O O O O Hf O O O Hf O Hf O O O O Hf O O Hf Hf O O O Hf O O Hf O Hf O O O Hf Hf O O O Hf Hf O O O O Hf O O Al O O Na O O O Na Al O O Na Al Na Al O", "tags": "1011100110110100010100100110001000010111100100001000111100111110010101012111221222212211122121112112112221111211222212122112211221112212211122211111111111111111", "positions_angstrom": [[8.317, 2.683, 9.755], [5.072, 6.774, 6.334], [4.304, 6.998, 9.831], [5.948, 4.746, 12.592], [2.38, 0.062, 12.445], [7.881, 7.636, 5.997], [1.552, 8.604, 6.339], [6.307, 8.468, 10.693], [3.103, 5.889, 9.502], [4.148, 9.952, 6.172], [7.421, 8.441, 11.872], [1.503, 6.471, 9.514], [2.979, 3.093, 6.241], [2.801, 2.554, 11.926], [3.766, 5.393, 8.064], [9.77, 1.144, 8.428], [4.413, 2.364, 6.473], [6.208, 0.502, 13.454], [8.202, 1.289, 8.832], [2.848, 4.618, 10.491], [1.189, 4.68, 7.823], [5.832, 3.13, 6.165], [9.974, 0.519, 11.982], [2.469, 7.542, 7.204], [9.342, 5.638, 5.276], [4.108, 10.378, 15.529], [3.459, 1.035, 11.779], [9.357, 4.074, 5.722], [6.7, 7.83, 8.188], [0.802, 9.751, 7.203], [0.732, 1.81, 14.161], [0.252, 5.694, 8.684], [4.373, 0.968, 5.624], [9.897, 6.681, 7.684], [2.63, 5.498, 5.741], [7.508, 6.946, 12.506], [3.447, 0.871, 8.626], [6.729, 5.938, 10.217], [0.295, 9.852, 9.784], [8.462, 4.465, 11.73], [0.332, 3.272, 10.922], [7.42, 2.819, 6.444], [1.883, 1.278, 8.442], [1.369, 4.764, 12.692], [0.444, 3.66, 5.634], [4.423, 2.023, 8.061], [1.805, 4.212, 6.366], [0.62, 0.262, 8.442], [3.315, 1.201, 15.157], [3.784, 10.035, 7.764], [9.432, 7.019, 6.143], [6.34, 7.835, 6.611], [5.552, 10.377, 14.803], [9.63, 5.053, 9.579], [5.968, 7.266, 9.65], [1.889, 6.715, 14.291], [8.34, 2.939, 5.036], [7.462, 1.465, 7.378], [1.456, 10.05, 16.976], [3.73, 0.686, 10.209], [1.825, 3.78, 11.472], [9.287, 3.774, 10.493], [1.627, 5.12, 14.295], [3.541, 6.37, 6.789], [8.438, 3.956, 7.12], [8.098, 0.097, 9.924], [2.795, 9.296, 5.466], [7.065, 5.468, 11.803], [5.598, 9.187, 6.046], [8.972, 8.675, 11.348], [0.24, 7.899, 5.6], [9.485, 10.118, 10.76], [7.726, 3.018, 20.945], [9.436, 9.612, 17.39], [2.225, 6.669, 18.719], [9.146, 6.605, 17.444], [7.726, 10.019, 20.946], [3.887, 1.264, 21.443], [8.509, 4.773, 19.269], [1.222, 6.513, 22.538], [7.77, 1.266, 22.903], [10.254, 6.515, 21.144], [10.253, 3.015, 21.146], [7.924, 2.791, 18.813], [2.517, 4.764, 22.914], [1.222, 3.013, 22.538], [1.092, 8.364, 19.159], [4.969, 1.054, 12.512], [6.739, 9.204, 17.034], [7.769, 4.766, 22.901], [6.477, 3.013, 22.532], [3.668, 6.626, 17.255], [9.14, 4.764, 21.43], [1.913, 3.013, 18.715], [4.688, 4.859, 17.668], [7.692, 9.899, 18.686], [0.076, 1.264, 22.958], [8.312, 3.904, 16.008], [9.857, 3.044, 18.101], [5.33, 1.263, 22.964], [1.252, 2.379, 16.798], [4.299, 10.317, 17.211], [1.223, 10.013, 22.538], [0.075, 4.765, 22.96], [2.476, 6.517, 20.957], [5.717, 2.54, 16.086], [9.879, 4.752, 16.937], [6.054, 3.61, 18.467], [5.004, 1.772, 17.792], [10.252, 10.013, 21.147], [6.368, 8.265, 19.296], [1.062, 1.156, 19.08], [5.0, 10.014, 21.151], [6.476, 6.512, 22.532], [2.517, 1.267, 22.915], [5.329, 8.262, 22.963], [5.179, 8.184, 17.715], [9.14, 1.264, 21.431], [8.983, 1.04, 19.299], [2.475, 3.018, 20.955], [7.727, 6.518, 20.945], [7.689, 6.588, 18.875], [3.657, 5.016, 19.324], [2.517, 8.266, 22.912], [3.889, 8.263, 21.441], [6.17, 6.318, 17.567], [1.623, 8.403, 15.415], [5.329, 4.763, 22.963], [7.769, 8.265, 22.9], [3.521, 3.214, 17.483], [2.369, 10.066, 18.785], [10.279, 1.03, 17.476], [0.075, 8.262, 22.96], [5.0, 3.014, 21.151], [6.502, 1.092, 18.876], [6.477, 10.012, 22.533], [9.14, 8.264, 21.43], [1.151, 4.926, 18.377], [3.574, 1.306, 19.267], [3.664, 8.389, 19.17], [5.001, 6.513, 21.149], [3.887, 4.763, 21.442], [2.475, 10.02, 20.956], [3.519, 8.903, 15.275], [0.776, 0.363, 13.186], [0.27, 4.836, 15.156], [8.284, 1.382, 16.788], [4.748, 3.384, 13.729], [1.004, 7.295, 16.974], [7.265, 1.63, 13.99], [0.492, 9.359, 14.131], [8.153, 9.73, 15.356], [10.2, 8.105, 17.991], [7.054, 9.706, 12.859], [2.695, 4.002, 14.8], [0.686, 7.601, 12.168], [2.015, 2.371, 15.213], [9.52, 3.344, 13.62], [7.399, 2.41, 15.632], [8.92, 8.208, 19.338]]}, "structure_after_r2SCAN": {"cell_angstrom": [10.5, 10.5, 28.0], "elements": "O O O O O O Si O Si Si Si O O O O O Si Si Si O O O O O O Si Si Si O O O Si O O O O Si O O O O Si O O O O Si Si O O Si Si O O Si O O O O O Si Si Si Si O O O Si O O O Si O O Hf O O Hf O Hf O O O Hf O Hf O O O O Hf O Hf Hf Hf Hf O O O O O O Hf O O O Hf O Hf O O O O Hf O O Hf Hf O O O Hf O O Hf O Hf O O O Hf Hf O O O Hf Hf O O O O Hf O O Al O O Na O O O Na Al O O Na Al Na Al O", "tags": "1011100110110100010100100110001000010111100100001000111100111110010101012111221222212211122121112112112221111211222212122112211221112212211122211111111111111111", "positions_angstrom": [[8.262, 2.674, 9.73], [5.072, 6.774, 6.334], [4.298, 6.937, 9.844], [5.912, 4.649, 12.502], [2.265, -0.082, 12.321], [7.881, 7.636, 5.997], [1.552, 8.604, 6.339], [6.259, 8.404, 10.677], [3.087, 5.846, 9.508], [4.148, 9.952, 6.172], [7.389, 8.342, 11.828], [1.5, 6.457, 9.518], [2.979, 3.093, 6.241], [2.737, 2.431, 11.83], [3.766, 5.393, 8.064], [9.77, 1.144, 8.428], [4.413, 2.364, 6.473], [6.072, 0.346, 13.371], [8.202, 1.289, 8.832], [2.796, 4.535, 10.436], [1.189, 4.68, 7.823], [5.832, 3.13, 6.165], [9.851, 0.429, 11.907], [2.469, 7.542, 7.204], [9.342, 5.638, 5.276], [3.916, 10.083, 15.356], [3.356, 0.903, 11.72], [9.357, 4.074, 5.722], [6.7, 7.83, 8.188], [0.802, 9.751, 7.203], [0.607, 1.595, 14.027], [0.252, 5.694, 8.684], [4.373, 0.968, 5.624], [9.897, 6.681, 7.684], [2.63, 5.498, 5.741], [7.484, 6.854, 12.469], [3.447, 0.871, 8.626], [6.734, 5.886, 10.166], [0.26, 9.801, 9.735], [8.454, 4.405, 11.694], [0.298, 3.15, 10.759], [7.42, 2.819, 6.444], [1.883, 1.278, 8.442], [1.24, 4.572, 12.592], [0.444, 3.66, 5.634], [4.423, 2.023, 8.061], [1.805, 4.212, 6.366], [0.62, 0.262, 8.442], [3.132, 0.935, 15.066], [3.784, 10.035, 7.764], [9.432, 7.019, 6.143], [6.34, 7.835, 6.611], [5.392, 10.172, 14.683], [9.628, 5.053, 9.577], [5.952, 7.211, 9.626], [1.68, 6.455, 14.198], [8.34, 2.939, 5.036], [7.462, 1.465, 7.378], [1.214, 9.719, 16.759], [3.72, 0.584, 10.172], [1.762, 3.649, 11.372], [9.271, 3.742, 10.444], [1.422, 4.866, 14.211], [3.541, 6.37, 6.789], [8.438, 3.956, 7.12], [8.056, 0.043, 9.847], [2.795, 9.296, 5.466], [7.046, 5.383, 11.752], [5.598, 9.187, 6.046], [8.912, 8.57, 11.238], [0.24, 7.899, 5.6], [9.422, 10.024, 10.676], [7.386, 2.7, 20.72], [9.142, 9.331, 17.176], [1.928, 6.349, 18.498], [8.838, 6.334, 17.237], [7.385, 9.701, 20.721], [3.547, 0.947, 21.218], [8.202, 4.477, 19.031], [0.882, 6.196, 22.313], [7.429, 0.949, 22.678], [9.914, 6.198, 20.919], [9.913, 2.697, 20.921], [7.595, 2.497, 18.589], [2.176, 4.446, 22.689], [0.882, 2.696, 22.313], [0.769, 8.053, 18.952], [4.846, 0.904, 12.446], [6.466, 8.823, 16.831], [7.429, 4.448, 22.676], [6.136, 2.695, 22.307], [3.352, 6.309, 17.009], [8.799, 4.447, 21.205], [1.584, 2.676, 18.544], [4.378, 4.515, 17.389], [7.361, 9.587, 18.482], [-0.264, 0.946, 22.734], [8.035, 3.688, 15.909], [9.57, 2.744, 17.935], [4.99, 0.945, 22.739], [0.949, 2.054, 16.63], [4.08, 9.984, 17.024], [0.882, 9.695, 22.314], [-0.265, 4.447, 22.735], [2.136, 6.2, 20.732], [5.402, 2.448, 15.919], [9.629, 4.494, 16.802], [5.71, 3.297, 18.308], [4.672, 1.47, 17.579], [9.912, 9.696, 20.922], [6.033, 7.956, 19.096], [0.725, 0.809, 18.889], [4.66, 9.696, 20.926], [6.136, 6.195, 22.307], [2.177, 0.949, 22.69], [4.989, 7.945, 22.738], [4.871, 7.841, 17.506], [8.799, 0.946, 21.206], [8.647, 0.736, 19.078], [2.134, 2.701, 20.73], [7.387, 6.2, 20.72], [7.369, 6.286, 18.648], [3.366, 4.717, 19.078], [2.177, 7.948, 22.687], [3.548, 7.946, 21.216], [5.85, 5.984, 17.366], [1.413, 8.157, 15.273], [4.989, 4.446, 22.738], [7.428, 7.948, 22.675], [3.173, 2.883, 17.295], [2.038, 9.734, 18.597], [9.946, 0.755, 17.29], [-0.265, 7.945, 22.735], [4.66, 2.696, 20.926], [6.174, 0.781, 18.645], [6.136, 9.695, 22.308], [8.8, 7.946, 21.205], [0.844, 4.612, 18.2], [3.246, 0.995, 19.041], [3.338, 8.061, 18.946], [4.661, 6.195, 20.924], [3.547, 4.446, 21.217], [2.134, 9.702, 20.731], [3.326, 8.626, 15.038], [0.663, 0.156, 13.071], [0.045, 4.532, 15.014], [7.946, 1.148, 16.613], [4.631, 3.295, 13.578], [0.695, 6.988, 16.768], [7.068, 1.523, 13.87], [0.36, 9.101, 13.914], [7.855, 9.36, 15.204], [9.888, 7.809, 17.777], [7.007, 9.589, 12.826], [2.519, 3.774, 14.729], [0.503, 7.317, 12.15], [1.847, 2.13, 15.125], [9.304, 2.977, 13.534], [7.095, 2.25, 15.507], [8.6, 7.912, 19.116]]}, "run_times": ["melt and quench of 2 cells with the learned potential PET-MAD, 64 runs (160 atoms): 2,497 to 6,176 s each on 4 vCPUs (AMD EPYC, Intel Xeon).", "r²SCAN relaxation, 125 runs (160 atoms): 102 to 936 s each on 16 vCPUs (AMD EPYC, Intel Xeon).", "HSE06 single point, 4 runs (160 atoms): 386 to 855 s each on 16 vCPUs (AMD EPYC, Intel Xeon)."]}